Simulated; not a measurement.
{"formula": "BaAg2TiSe3S", "space_group": "P1", "property": "band gap", "method": {"name": "HSE06, without phonons or spin–orbit coupling, but for the values that name the coupling", "program": "dft", "known_error": "In our tests on nine compounds of Cu with an early transition metal, HSE06 was usually too wide, by 0.3 eV on average, and in two such oxides of Ag it was within 0.25."}, "notes": ["Coordinates of k are in the reciprocal axes of the conventional cell."], "caution": "The crystal's structure or ground state is in some doubt; see the notes after the results.", "structure": {"cell": {"a": 6.347, "b": 6.48, "c": 6.613, "alpha": 100.71, "beta": 117.88, "gamma": 108.89}, "sites": [["Ag", "1a", 0, 0, 0], ["Ag", "1a", -0.0016, 0.2617, 0.3967], ["Ba", "1a", 0.4506, 0.6721, 0.1869], ["Ti", "1a", 0.5043, 0.1994, 0.7083], ["Se", "1a", 0.0937, 0.8531, 0.358], ["Se", "1a", 0.5107, 0.1739, 0.0706], ["Se", "1a", 0.5063, 0.5663, 0.6892], ["S", "1a", 0.8647, 0.2025, 0.7171]], "relaxed_in": "r²SCAN+rVV10", "starting_structure": "a calculated one from the Open Quantum Materials Database"}, "values": {"band_gap_eV": 1.34, "gap_type": "direct", "valence_top_at": "zone-boundary point k = (−0.5, 0.5, 0.5)", "conduction_bottom_at": "zone-boundary point k = (−0.5, 0.5, 0.5)", "least_direct_gap_eV": 1.34, "band_gap_with_spin_orbit_eV": 1.33}, "ground_state": {"method": "r²SCAN+rVV10", "program": "dft", "energy_above_hull_meV_per_atom": 47, "band_gap_eV": 0.73, "magnetic_order": "none"}, "notes_on_the_results": {"notes": ["The gap with spin–orbit coupling is HSE06's, less the 0.01 eV that the coupling takes from the gap in r²SCAN on this structure.", "The remaining notes are on the crystal's structure and ground state.", "The crystal's relaxation moved far from the starting structure."]}, "run_times": {"this_property": ["HSE06 single point with band energies (8 atoms, 80 k-points, bands at 5 k-points): 61 s on 16 vCPUs (AMD EPYC).", "r²SCAN single point (8 atoms, 4×4×4 k-mesh): 23 s on 4 vCPUs (AMD EPYC).", "r²SCAN single point (8 atoms, 6×6×6 k-mesh): 15 s on 16 vCPUs (AMD EPYC).", "r²SCAN single point with band energies (8 atoms, 5×5×5 k-mesh, bands at 322 k-points): 23 s on 16 vCPUs (AMD EPYC).", "r²SCAN single point with band energies, 2 runs (8 atoms, 5×5×5 k-mesh): 38 s (bands at 39 k-points) and 43 s (bands at 45 k-points) on 4 vCPUs (AMD EPYC).", "r²SCAN+SOC single point with band energies (8 atoms, 80 k-points, with a search for the band edges over many further k-points): 58 s on 16 vCPUs (AMD EPYC).", "Together these used 49 vCPU-minutes.", "Of these, the runs added for a study of the band edges with spin–orbit coupling (methods run: r²SCAN, r²SCAN+SOC) used 33 vCPU-minutes.", "A calculation may also rest on runs that weren't added for it."]}}